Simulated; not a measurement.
{"formula": "Ba6ZrS8", "space_group": "Fm-3m", "property": "Bader charges", "method": {"name": "r²SCAN+rVV10, with Bader's analysis of the density", "program": "our DFT code", "known_error": "In our tests on over 100 crystals, our DFT code's and VASP's mean charges of an element differed by 0.01 e in the median, and by about 0.3 e at most, in perchlorates, where our DFT code's match a calculation with all the electrons."}, "notes": ["Sites are numbered by element in the order of the structure's list, and are given only where an element's atoms differ by 0.05 e or more.", "A Bader charge is not an oxidation state: in a salt it's usually smaller, and in an alloy it also counts how the atoms share the space.", "Our own script averages the atoms' charges, and gives any maximum of the density on a bond between two like atoms of a non-metal or metalloid to those atoms.", "The remaining notes are on the crystal's structure and ground state.", "The gap in r²SCAN+rVV10 is typically 20 to 30% too narrow, by our tests."], "values": {"mean_charges_e": {"Ba": 1.47, "Zr": 2.24, "S": -1.39}, "charges_of_unlike_sites_e": {"S1": -1.44, "S2": -1.37}, "mean_basin_volumes_Å3": {"Ba": 28.1, "Zr": 13.1, "S": 36.0}}, "structure": {"cell": {"a": 12.519}, "sites": [["Ba", "24d", 0, 0.25, 0.25], ["Zr", "4a", 0, 0, 0], ["S", "8c", 0.25, 0.25, 0.25], ["S", "24e", 0.2103, 0, 0]], "relaxed_in": "r²SCAN+rVV10", "starting_structure": "a calculated one, made by putting other elements into a structure from the Materials Project or the Crystallography Open Database and relaxing it with the learned potential PET-OMat"}, "ground_state": {"method": "r²SCAN+rVV10", "program": "our DFT code", "energy_above_hull_meV_per_atom": 46, "magnetic_order": "none"}, "notes_on_the_results": {"notes": ["The basins leave out 4% of the cell, where the density is under 0.001 electrons per bohr³."]}, "run_times": {"this_property": ["Our DFT code, r²SCAN+rVV10 single point with Bader charges (15 atoms, 5×5×5 k-mesh): 25 s on 4 vCPUs (AMD EPYC)."]}}